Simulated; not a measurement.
{"formula": "PbVO2(SeO3)F", "space_group": "Pbca", "property": "relaxed structure and ground state", "method": {"name": "PBE+D3", "program": "dft", "in_general": "The crystal is relaxed with density functional theory in a plane-wave PAW code, using PBE+D3, with spin. That is PBE, a GGA functional, with the D3(BJ) correction for dispersion forces. DFT starts from a learned potential's guess (PET-MAD or PET-OMat) where that lies near the starting structure, and from the starting structure too where the guess goes far. A few collinear magnetic orders are tried wherever a moment survives, and the relaxation keeps the starting symmetry unless such an order lowers it. All this is at 0 K, for perfectly ordered crystals, without zero-point energy, spin–orbit coupling or a Hubbard U.", "caveats": ["Spin–orbit coupling, which is left out, may narrow this gap. In our tests on 186 insulators with lead, pooled over methods from PBE and r²SCAN to hybrids and G₀W₀, it took 0.3 eV off the gap in the median, and up to 1.4."]}, "structure": {"cell": {"a": 8.176, "b": 13.043, "c": 9.883}, "sites": [["Pb", "8c", 0.1419, 0.174, 0.237], ["V", "8c", 0.0844, 0.5962, 0.9485], ["Se", "8c", 0.1737, 0.5904, 0.554], ["O", "8c", 0.0468, 0.0166, 0.3724], ["O", "8c", 0.1322, 0.6099, 0.3888], ["O", "8c", 0.1355, 0.1528, 0.5693], ["O", "8c", 0.1821, 0.6653, 0.8377], ["O", "8c", 0.2303, 0.0404, 0.0563], ["F", "8c", 0.0984, 0.7027, 0.0994]], "relaxed_in": "PBE+D3", "starting_structure": "a measured one from the Crystallography Open Database", "before_relaxation": {"space_group": "Pbca", "cell": {"a": 8.147, "b": 13.026, "c": 9.812}, "sites": [["Pb", "8c", 0.142, 0.1733, 0.2343], ["V", "8c", 0.0827, 0.5972, 0.9502], ["Se", "8c", 0.1724, 0.5891, 0.55], ["O", "8c", 0.0449, 0.0155, 0.3717], ["O", "8c", 0.1336, 0.6076, 0.3845], ["O", "8c", 0.1411, 0.152, 0.5681], ["O", "8c", 0.1766, 0.6664, 0.8364], ["O", "8c", 0.2279, 0.04, 0.054], ["F", "8c", 0.0977, 0.7014, 0.0997]]}}, "values": {"volume_Å3_per_atom": 14.64, "density_g_per_cm3": 5.5, "formation_energy_eV_per_atom": -1.719, "band_gap_eV": 2.71, "least_direct_gap_eV": 2.71, "magnetic_order": "none"}, "measured": ["Measured at an unlisted temperature: a = 8.147 Å, b = 13.026 Å and c = 9.812 Å (Cao et al., Inorganic Chemistry, 2014; COD 4340647). The relaxed volume is 1.2% larger. In the measured cell, the relaxed fractional coordinates put every atom within 0.06 Å of its measured place."], "notes_on_the_results": {"notes": ["Relaxed PbVO₂(SeO₃)F: space group Pbca, 72 atoms in the primitive cell, 14.64 Å³ per atom, 5.50 g/cm³", "Neighbours: Pb has 6 O at 2.52 to 2.80 Å and 2 F at 2.55 and 2.57 Å [1 more O at 3.30 Å]. V has 5 O (2 at 1.63 to 1.68, 2 at 1.95 to 1.99 and 1 at 2.32 Å, the nearest two 106° apart) and 1 F at 2.04 Å [VO₅F octahedron, uneven bonds, angles 77 to 106°]. Se has 3 O (1 at 1.69 and 2 at 1.77 Å) [SeO₃ trigonal pyramid]. O1 has 2 V at 1.68 and 2.32 Å (98° apart) and 1 Pb at 2.57 Å. O2 has 1 Se at 1.69 Å and 2 Pb at 2.52 and 2.70 Å. O3 and O5 have 1 Se at 1.77 Å, 1 V at 1.95 to 1.99 Å (Se–O–V 123 to 129°) and 1 Pb at 2.60 to 2.80 Å. O4 has 1 V at 1.63 Å and 1 Pb at 2.73 Å (V–O–Pb 158°). F has 1 V at 2.04 Å and 2 Pb at 2.55 and 2.57 Å. The shortest V–V distance is 3.04 Å and Pb–V 3.76 Å.", "Formation energy: −1.719 eV per atom, from fcc Pb (space group Fm-3m), bcc V (space group Im-3m), trigonal Se (space group P3_121), O₂ molecules and F₂ molecules.", "Magnetism: no moments survive from a start with parallel spins.", "Band gap (PBE+D3): 2.71 eV, direct, at Γ. The conduction bands are as low at a point near k = (0, 0, 0.32), to within 0.01 eV. Spin–orbit coupling, which is left out, may narrow this gap. In our tests on 186 insulators with lead, pooled over methods from PBE and r²SCAN to hybrids and G₀W₀, it took 0.3 eV off the gap in the median, and up to 1.4. Here k is in the reciprocal axes of the conventional cell."]}, "run_times": {"this_calculation": ["The learned potential PET-OMat, first guess at the structure, which DFT may not use (72 atoms): 13 s on 4 vCPUs (Intel Xeon).", "PBE+D3 single point (72 atoms, 12 k-points, spin-polarised): 29 s on 16 vCPUs (Intel Xeon).", "PBE+D3 relaxation, 2 runs (72 atoms): 53 s (54 k-points, 3 steps) and 1.8 min (12 k-points, 8 steps) on 16 vCPUs (Intel Xeon).", "PBE+D3 single point with band energies, 2 runs (72 atoms, 12 k-points): 31 s (bands at 11 k-points) and 65 s (bands at 48 k-points) on 16 vCPUs (Intel Xeon).", "s-dftd3, D3 dispersion energies at several volumes (72 atoms): 1 s on 4 vCPUs (AMD EPYC).", "Together these used 77 vCPU-minutes."]}}